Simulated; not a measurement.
{"formula": "CoGe", "space_group": "C2/m", "property": "optical response and colour of a metal", "method": {"name": "r²SCAN", "program": "dft", "known_error": "In our tests on 21 metals, its reflectance near 633 nm missed the measured one by 4 percentage points in the median, but by 19 to 28 in copper, TiN and AuAl₂, and in an earlier test by 38 in VN."}, "notes": ["The spectrum is that of independent particles, without local fields or spin–orbit coupling. The free electrons' damping isn't calculated, but taken as 0.1 eV. The transitions between bands are smeared by 0.1 eV, and their lifetimes, which would smooth peaks and dips, are left out.", "A reflectance is a flat surface's at normal incidence, and the colour is that of its mirror reflection in daylight. They and ε are means over polarisations. The film is free-standing and has that mean ε, and the sunlight is AM1.5G. The sphere is far smaller than the wavelength, and a value for a range is a mean over photon energy.", "The lowest plasmon is taken as the first energy at which ε₁ rises through zero with an ε₂ under 2, or under 5 if that zero is sharp. The strongest peak of energy loss can lie far higher. Over 8 eV ε₁ often grazes zero, so the plasmon can be many eV wide, and another zero could have counted. Its energy hasn't been tested against measurement.", "The remaining notes are on the crystal's structure and ground state.", "r²SCAN puts the magnetic metals Cr, Fe and Co too low in energy beside many of their compounds, so one that has been made can seem unstable, most of all where that element is among its competing phases."], "caution": "The crystal's structure or ground state is in some doubt; see the notes after the results.", "structure": {"cell": {"a": 11.621, "b": 3.712, "c": 4.874, "beta": 99.38}, "sites": [["Co", "2a", 0, 0, 0], ["Co", "2c", 0, 0, 0.5], ["Co", "4i", 0.1954, 0, 0.3252], ["Ge", "4i", 0.1837, 0, 0.818], ["Ge", "4i", 0.4307, 0, 0.7194]], "relaxed_in": "r²SCAN", "starting_structure": "a calculated one from the Materials Project"}, "values": {"unscreened_plasma_energy_of_free_electrons_eV": 4.43, "least_unscreened_plasma_energy_over_polarisations_eV": 2.45, "polarisation_of_plasmon_and_onset": "in the direction in which the crystal conducts best", "lowest_plasmon_eV": 19.92, "interband_onset_eV": null, "reflectance_percent": {"450 nm": 45, "550 nm": 45, "633 nm": 49, "650 nm": 50}, "permittivity_at_633_nm": {"ε1": 1.8, "ε2": 16}, "interband_ε2": {"0.5 eV": 26, "0.75 eV": 20, "1 eV": 19, "1.25 eV": 22, "1.5 eV": 21, "2 eV": 15, "3 eV": 11, "5 eV": 16}, "colour_CIELAB": {"L*": 73, "a*": 3, "b*": 2, "C*": 3}, "sunlight_absorbed_by_an_opaque_piece_percent": 47, "daylight_through_a_10_nm_film_percent": 31, "width_of_hyperbolic_range_eV": 0.0, "absorption_of_a_small_sphere_in_water_um2_per_um3": {"400 to 700 nm": 15, "700 to 1350 nm": 5.1}, "mean_interband_ε2_from_800_to_2500_nm": 21}, "ground_state": {"method": "r²SCAN", "program": "dft", "energy_above_hull_meV_per_atom": 58, "magnetic_order": "none"}, "notes_on_the_results": {"notes": ["The free electrons' plasma energy is 4.43 eV (6.5 along b, 3.2 along c and 2.4 perpendicular to the bc plane). The plasmon is given for light polarised in the direction in which the crystal conducts best. That polarisation's ε₁ first rises through zero at 2.40 eV, but with an ε₂ of 12 that is too damped to count as a plasmon. The lowest zero that is sharp, or has little loss, is the plasmon at 19.92 eV.", "Up to 8 eV, the mean ε₂ of the transitions between bands has a local peak of 16 at 5.0 eV. For light polarised in the direction in which the crystal conducts best, the ε₂ of the transitions between bands is already over 1 at 0.3 eV, the lowest energy that is looked at, so no onset is given. A clear window, in which it stays under 1 just above the plasmon, is looked for only where the plasmon lies under 5 eV.", "At 633 nm, by axis, ε is −2.9 + 16i along b, 0.21 + 16i at 12° from c and 8.0 + 15i at 21° from a. Depending on the polarisation, the reflectance runs from 44 to 54%, a contrast of 10 points.", "The absorption of a small sphere of it in water has no strong, clear peak between 0.5 and 5 eV, but rises to 30 μm² per μm³ by 5 eV. The sphere's plasmon needs ε₁ near −3.5 and a small ε₂.", "From 0.49 eV to 2.40 eV, ε₁ is negative for one polarisation and positive for another, and that is the widest of several such stretches. But to count as hyperbolic it has to be larger in size than ε₂ in both, and no such range is 0.05 eV wide. Within that stretch it comes nearest at 0.89 eV, where ε is −43 + 23i along b and 15 + 16i at 28° from a.", "The remaining notes are on the crystal's structure and ground state.", "The crystal lies 58 meV per atom above another structure of this formula, one built by analogy with a form of NiGe, in space group Pnma."]}, "run_times": {"this_property": ["r²SCAN single point with independent-particle optics (8 atoms, 588 k-points, 54 empty bands): 18 min on 16 vCPUs (AMD EPYC)."]}}